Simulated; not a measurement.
{"formula": "LaRu2Ge2B", "space_group": "P4/mmm", "property": "Bader charges", "method": {"name": "r²SCAN, with Bader's analysis of the density", "program": "our DFT code", "known_error": "In our tests on over 100 crystals, our DFT code's and VASP's mean charges of an element differed by 0.01 e in the median, and by about 0.3 e at most, in perchlorates, where our DFT code's match a calculation with all the electrons."}, "notes": ["A Bader charge is not an oxidation state: in a salt it's usually smaller, and in an alloy it also counts how the atoms share the space.", "Our own script averages the atoms' charges, and gives any maximum of the density on a bond between two like atoms of a non-metal or metalloid to those atoms.", "Electrons between the atoms, as in an electride, count as an atom's unless the density has a maximum there."], "values": {"mean_charges_e": {"La": 1.5, "Ru": -0.3, "Ge": -0.28, "B": -0.33}, "mean_basin_volumes_Å3": {"La": 20.7, "Ru": 16.5, "Ge": 17.9, "B": 8.8}}, "structure": {"cell": {"a": 4.182, "c": 5.617}, "sites": [["La", "1a", 0, 0, 0], ["Ru", "2e", 0, 0.5, 0.5], ["Ge", "2h", 0.5, 0.5, 0.228], ["B", "1b", 0, 0, 0.5]], "relaxed_in": "r²SCAN", "starting_structure": "a calculated one from the Alexandria database"}, "ground_state": {"method": "r²SCAN", "program": "our DFT code", "energy_above_hull_meV_per_atom": 69, "magnetic_order": "none"}, "run_times": {"this_property": ["Our DFT code, r²SCAN single point with Bader charges (6 atoms, 864 k-points): 18 s on 4 vCPUs (AMD EPYC)."]}}